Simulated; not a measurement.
{"formula": "La2Ru3Sn5", "space_group": "Ibam", "property": "Mössbauer parameters", "of": {"nucleus": "99Ru"}, "method": {"name": "r²SCAN", "program": "dft", "known_error": "In our tests its isomer shifts missed 11 measured ones by 0.06 mm/s on average, of a range of 1.9."}, "notes": ["The parameters are for atoms at rest. Velocities are for the γ ray of 89.4 keV. The coupling is eQVzz, for the excited level's tabulated quadrupole moment Q of +231 mb (Stone, IAEA, INDC(NDS)-0833, 2021). A site's number counts its element's sites in the structure's order.", "The isomer shift is against Ru metal, from the density at the nucleus by a straight line that is fitted to the measured shifts of 11 sites. Four of those are complex ions, which we calculated in salts of our own choice. We haven't compared this nucleus's calculated couplings with measured ones.", "Spin–orbit coupling is left out, which can move the gradients at and beside Sn. In our tests it moved some heavy elements' by next to nothing, and Bi's in Bi₂Se₃ by over half."], "values": {"sites": {"Ru1": {"isomer_shift_mm_per_s": -0.68, "quadrupole_coupling_mm_per_s": 0.32, "Vzz_1e21_V_per_m2": 4.07, "asymmetry": 0.69, "Vzz_axis": "along b (towards a neighbouring Sn)"}, "Ru2": {"isomer_shift_mm_per_s": -0.54, "quadrupole_coupling_mm_per_s": -0.36, "Vzz_1e21_V_per_m2": -4.67, "asymmetry": 0.14, "Vzz_axis": "towards a neighbouring Sn"}}, "mean_isomer_shift_mm_per_s": -0.59}, "structure": {"cell": {"a": 10.688, "b": 13.44, "c": 6.266}, "sites": [["La", "8j", 0.2259, 0.3539, 0], ["Ru", "4a", 0, 0, 0.25], ["Ru", "8j", 0.0926, 0.6466, 0], ["Sn", "4b", 0.5, 0, 0.25], ["Sn", "8g", 0, 0.2099, 0.25], ["Sn", "8j", 0.1768, 0.0814, 0]], "relaxed_in": "r²SCAN", "starting_structure": "a guess, made by putting other elements into another crystal's structure, and relaxing or resizing it with learned potentials"}, "ground_state": {"method": "r²SCAN", "program": "dft", "energy_above_hull_meV_per_atom": 4, "magnetic_order": "none"}, "notes_on_the_results": {"notes": ["By Löwdin's projections, Ru1's d orbitals hold 7.56 electrons, and dxy + dx²−y² − (dxz + dyz)/2 − dz² is +0.06, with z along the axis of Vzz; Ru2's d orbitals hold 7.61 electrons, and dxy + dx²−y² − (dxz + dyz)/2 − dz² is −0.15, with z along the axis of Vzz. These counts move charge from anions to cations, so they compare only between sites with like neighbours, and to about 0.03 electron. A positive imbalance makes Vzz more positive, but uneven p orbitals, which aren't counted, often outweigh it."]}, "run_times": {"this_property": ["r²SCAN single point with electric field gradients, 2 runs (20 atoms): 20 s (256 k-points) and 21 s (432 k-points) on 16 vCPUs (AMD EPYC).", "r²SCAN single point (20 atoms, 256 k-points): 51 s on 16 vCPUs (Intel Xeon).", "Together these used 25 vCPU-minutes."]}}